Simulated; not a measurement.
{"formula": "ZrO2", "space_group": "Pca2_1", "property": "a dopant's or impurity's charge states, levels and formation energy", "of": {"defect": "interstitial Co"}, "series": ["Guests between the atoms in ZrO2 (Pca2_1)", "Co between the atoms in different crystals"], "results": {"r²SCAN": {"method": {"name": "r²SCAN supercell at one k-point, searched from several starting structures in PBEsol, corrected for its size, and set against HSE06's band edges, with the energies of the states that are stable or nearly so from a larger supercell of 192 atoms", "program": "VASP 6.6.1 for the supercells and the alignment of the band edges, and our DFT code for the host's permittivities, gap in HSE06 and competing phases, with our own scripts for the search, the relaxations and the size correction", "known_error": "As it's run here, against 10 measured levels of interstitials (all in Si or Ge), this method was 0.08 eV off on average, or 7% of the gap (18% at worst), where guessing mid-gap is 27% off. Any that it didn't find in the gap (2) count as at its edge. That passed our mark. The tests of the method as it's run here weren't blind: the calculation, and our rules for which values count, were refined after results on those cases had been seen, though nothing was fitted to them. Formation energies were checked only for 8 interstitial 3d metals in Si, and were 0.43 eV (16%) from measured ones on average, and mostly too low.", "formation_energies": "They are VASP's, all lowered by 0.10 eV, which is our DFT code's difference from it on single points at a charge of +1, each with its own elements. That is because VASP's PAW files here are lighter. At a charge of +4 the shifted energy still lies about 0.15 eV above our DFT code's."}, "values": {"host_band_gap_in_HSE06_eV": 5.5, "stable_charges": [4, 3, 2, 1, 0, -1, -3], "further_charges_may_be_stable": true, "transition_levels": [{"charges": "+4/+3", "above_valence_band_eV": 0.53, "below_conduction_band_eV": 4.96}, {"charges": "+3/+2", "above_valence_band_eV": 1.94, "below_conduction_band_eV": 3.56}, {"charges": "+2/+1", "above_valence_band_eV": 2.59, "below_conduction_band_eV": 2.91}, {"charges": "+1/0", "above_valence_band_eV": 3.81, "below_conduction_band_eV": 1.69}, {"charges": "0/-1", "above_valence_band_eV": 4.67, "below_conduction_band_eV": 0.83}, {"charges": "-1/-3", "above_valence_band_eV": 4.89, "below_conduction_band_eV": 0.61}], "formation_energy_with_fermi_level_at_valence_band_top_eV": {"+4": -5.28, "+3": -4.74, "+2": -2.8, "+1": -0.22, "0": 3.59, "-1": 8.26, "-2": 13.19, "-3": 18.03}, "formation_energy_with_fermi_level_in_mid_gap_eV": 2.53, "growth_for_these_energies": {"favours_the_defect": "most", "chemical_potentials_from_elements_at_0_K_eV": {"Co": 0.0}, "in_equilibrium_with": ["elemental Co"]}, "unpaired_electrons": {"+4": 1, "+3": 0, "+2": null, "+1": 2, "0": 1, "-1": 0, "-3": 0}, "capture_of_a_carrier": {"charge_before": 2, "captures": "electron", "zero_phonon_line_eV": 2.91, "relaxation_energy_eV": 1.13, "mean_phonon_energy_meV": 68, "huang_rhys_factor": 16.7, "classical_barrier_to_nonradiative_capture_eV": 0.7, "emission_peak_if_radiative_eV": 1.78, "emission_width_at_300_K_eV": 0.7}}, "bader_charges": {"method": "Bader's partition of r²SCAN's density in our DFT code, on VASP's structures and spins, in units of e. They are usually much smaller than formal charges.", "by_the_cell's_charge": {"+4": {"guest": 1.52, "nearest_neighbours": [{"element": "O", "count": 6, "mean_charge": -1.2, "in_the_perfect_crystal": -1.35}]}, "+3": {"guest": 1.35, "nearest_neighbours": [{"element": "O", "count": 6, "mean_charge": -1.25, "in_the_perfect_crystal": -1.35}]}, "+2": {"guest": 1.08, "nearest_neighbours": [{"element": "O", "count": 5, "mean_charge": -1.3, "in_the_perfect_crystal": -1.35}]}, "+1": {"guest": 0.83, "nearest_neighbours": [{"element": "O", "count": 5, "mean_charge": -1.34, "in_the_perfect_crystal": -1.35}]}, "0": {"guest": 0.51, "nearest_neighbours": [{"element": "O", "count": 5, "mean_charge": -1.34, "in_the_perfect_crystal": -1.35}]}, "−1": {"guest": 0.15, "nearest_neighbours": [{"element": "O", "count": 4, "mean_charge": -1.33, "in_the_perfect_crystal": -1.35}]}, "−3": {"guest": -0.32, "nearest_neighbours": [{"element": "Zr", "count": 1, "mean_charge": 2.32, "in_the_perfect_crystal": 2.69}, {"element": "O", "count": 3, "mean_charge": -1.33, "in_the_perfect_crystal": -1.34}]}}}, "second_code": {"method": "Our DFT code repeated the stable states in r²SCAN as single points on VASP's structures and spins, with its own PAW files and its own energies of the elements. It then searched each for a lower electronic state, with the spin free and the atoms held. The structures, the band edges, any change in a larger supercell and any hydrogen-like estimate are taken from the first calculation, so those aren't checked.", "levels_above_valence_band": {"(+4/+3)": {"VASP_eV": 0.53, "dft_eV": 0.6, "difference_as_percent_of_the_gap": 1.2}, "(+3/+2)": {"VASP_eV": 1.94, "dft_eV": 1.99, "difference_as_percent_of_the_gap": 0.9}, "(+2/+1)": {"VASP_eV": 2.59, "dft_eV": 2.62, "difference_as_percent_of_the_gap": 0.6}, "(+1/0)": {"VASP_eV": 3.81, "dft_eV": 3.85, "difference_as_percent_of_the_gap": 0.8}, "(0/−1)": {"VASP_eV": 4.67, "dft_eV": 4.7, "difference_as_percent_of_the_gap": 0.6}, "(−1/−3)": {"VASP_eV": 4.89, "dft_eV": 4.88, "difference_as_percent_of_the_gap": -0.1}}, "formation_energy_from_the_elements_in_mid_gap": {"VASP_eV": 2.63, "dft_eV": 2.53, "difference_as_percent": -3.7}, "search_by_charge": {"+4": "It found no state more than 0.05 eV lower.", "+3": "It found no state more than 0.05 eV lower.", "+2": "It found no state more than 0.05 eV lower.", "+1": "It found no state more than 0.05 eV lower.", "0": "It found no state more than 0.05 eV lower.", "−1": "It found no state more than 0.05 eV lower.", "−3": "It found no state more than 0.05 eV lower."}}, "g0w0": {"method": "Our DFT code ran G₀W₀ from r²SCAN, without spin–orbit coupling, on the host's own cell, with a k-mesh of 3×3×3, and on the defect's closed shells, with the supercell's 96 sites and one k-point. A closed shell's quasiparticle gives the level with the atoms held, and our own code corrects that for the cell's size, taking its charge as a point. VASP's energy of the relaxation that follows is added where an electron leaves, and subtracted where one arrives. A level that takes several electrons at once is the mean of its steps. These levels weren't converged in the cell's size or checked against measurements, and a d or f level can depend strongly on the functional from which G₀W₀ starts.", "host's_gap_eV": 5.74, "levels": {"(+4/+3)": {"r²SCAN's_level_as_percent_of_HSE06's_gap": 10, "G₀W₀'s_level_above_its_valence_band_eV": 0.31, "as_percent_of_its_gap": 5, "steps": [{"from_charge": 3, "to_charge": 4, "G₀W₀'s_level_with_the_atoms_held_eV": -0.1, "r²SCAN's_relaxation_energy_eV": 0.52, "change_in_a_larger_supercell_eV": -0.12}]}, "(+3/+2)": {"r²SCAN's_level_as_percent_of_HSE06's_gap": 35, "G₀W₀'s_level_above_its_valence_band_eV": 1.94, "as_percent_of_its_gap": 34, "steps": [{"from_charge": 3, "to_charge": 2, "G₀W₀'s_level_with_the_atoms_held_eV": 3.55, "r²SCAN's_relaxation_energy_eV": 1.39, "change_in_a_larger_supercell_eV": -0.22}]}, "(0/−1)": {"r²SCAN's_level_as_percent_of_HSE06's_gap": 85, "G₀W₀'s_level_above_its_valence_band_eV": 4.65, "as_percent_of_its_gap": 81, "steps": [{"from_charge": -1, "to_charge": 0, "G₀W₀'s_level_with_the_atoms_held_eV": 3.27, "r²SCAN's_relaxation_energy_eV": 1.39, "change_in_a_larger_supercell_eV": -0.01}]}}}}, "HSE06": {"method": {"name": "HSE06 supercell at one k-point, with the atoms relaxed from where r²SCAN left them after a search in PBEsol, and also from where the other hybrid did, and corrected for its size, with r²SCAN's changes of energy in a larger supercell of 192 atoms", "program": "Our DFT code, after the semilocal runs in VASP 6.6.1, with our own scripts for the search, the relaxations and the size correction", "known_error": "As it's run here, against 9 measured levels of interstitials (all in Si or Ge), this method was 0.13 eV off on average, or 12% of the gap (28% at worst), where guessing mid-gap is 26% off. Any that it didn't find in the gap (2) count as at its edge. That missed our pass mark, since it lacked over a fifth of the levels. It gave no value for 1 more. The tests of the method as it's run here weren't blind: the calculation, and our rules for which values count, were refined after results on those cases had been seen, though nothing was fitted to them."}, "values": {"host_band_gap_eV": 5.53, "stable_charges": [4, 3, 2, 1, 0, -2, -3], "further_charges_may_be_stable": true, "transition_levels": [{"charges": "+4/+3", "above_valence_band_eV": 0.26, "below_conduction_band_eV": 5.27}, {"charges": "+3/+2", "above_valence_band_eV": 1.71, "below_conduction_band_eV": 3.82}, {"charges": "+2/+1", "above_valence_band_eV": 2.87, "below_conduction_band_eV": 2.65}, {"charges": "+1/0", "above_valence_band_eV": 4.24, "below_conduction_band_eV": 1.29}, {"charges": "0/-2", "above_valence_band_eV": 4.97, "below_conduction_band_eV": 0.56}, {"charges": "-2/-3", "above_valence_band_eV": 5.26, "below_conduction_band_eV": 0.27}]}}, "DD-RSH-CAM": {"method": {"name": "DD-RSH-CAM supercell at one k-point, with the atoms relaxed from where r²SCAN left them after a search in PBEsol, and also from where the other hybrid did, and corrected for its size, with r²SCAN's changes of energy in a larger supercell of 192 atoms", "program": "Our DFT code, after the semilocal runs in VASP 6.6.1, with our own scripts for the search, the relaxations and the size correction", "known_error": "As it's run here, against 9 measured levels of interstitials (all in Si or Ge), this method was 0.23 eV off on average, or 20% of the gap (54% at worst), and mostly too high, where guessing mid-gap is 26% off. Any that it didn't find in the gap (2) count as at its edge. That missed our pass mark, since it lacked over a fifth of the levels. It gave no value for 1 more. The tests of the method as it's run here weren't blind: the calculation, and our rules for which values count, were refined after results on those cases had been seen, though nothing was fitted to them."}, "values": {"host_band_gap_eV": 6.48, "stable_charges": [4, 3, 2, 1, 0, -2, -3], "further_charges_may_be_stable": true, "transition_levels": [{"charges": "+4/+3", "above_valence_band_eV": 0.24, "below_conduction_band_eV": 6.23}, {"charges": "+3/+2", "above_valence_band_eV": 1.66, "below_conduction_band_eV": 4.82}, {"charges": "+2/+1", "above_valence_band_eV": 4.47, "below_conduction_band_eV": 2.0}, {"charges": "+1/0", "above_valence_band_eV": 5.35, "below_conduction_band_eV": 1.13}, {"charges": "0/-2", "above_valence_band_eV": 5.71, "below_conduction_band_eV": 0.77}, {"charges": "-2/-3", "above_valence_band_eV": 6.21, "below_conduction_band_eV": 0.27}], "capture_of_a_carrier": {"charge_before": 1, "captures": "hole", "zero_phonon_line_eV": 4.47, "relaxation_energy_eV": 1.12, "mean_phonon_energy_meV": 65, "huang_rhys_factor": 17.2, "classical_barrier_to_nonradiative_capture_eV": 2.49, "emission_peak_if_radiative_eV": 3.35, "emission_width_at_300_K_eV": 0.69}}}}, "formation_energy_from_the_elements_in_mid_gap": {"about": "The guest comes from its element at 0 K, and any atom that it replaces returns to its own, so no compound limits their chemical potentials. The Fermi level is in the middle of HSE06's gap, and each method has its own lowest charge there. The elements have r²SCAN's structures and magnetic orders in each method, but for weak moments and moves worth under 0.05 eV, and any change that r²SCAN found in a larger supercell is added in each. Unless it's noted otherwise, the r²SCAN and rev-vdW-DF2 values are VASP's, shifted by our DFT code's difference from it on single points in r²SCAN. The HSE06 value comes from the same code and supercells as its levels, with no dispersion forces. The rev-vdW-DF2 value comes from single points in VASP on r²SCAN's structures and spins, at each charge within 0.5 eV of the lowest in r²SCAN. HSE06's and rev-vdW-DF2's formation energies haven't been checked against measurements. The charge in mid-gap is +1 in r²SCAN, +2 in HSE06, +1 in rev-vdW-DF2. HSE06's value rests on elemental Co, and a hybrid is poorly suited to a magnetic metal.", "r²SCAN": {"program": "VASP, shifted towards our DFT code", "charge": 1, "energy_eV": 2.53}, "HSE06": {"program": "our DFT code", "charge": 2, "energy_eV": 1.76, "by_charge_with_fermi_level_at_valence_band_top_eV": {"+4": -5.74, "+3": -5.48, "+2": -3.77, "+1": -0.89, "0": 3.34, "−2": 13.29, "−3": 18.54}}, "rev-vdW-DF2": {"program": "VASP, shifted towards our DFT code", "charge": 1, "energy_eV": 2.97}, "agreement": {"on_the_sign": "they agree", "spread_eV": 1.21, "spread_as_percent_of_the_mean_size": 50}}, "explaining_quantities": {"about": "These are for the first supercell, and the charges that came out stable, except those whose energy is only an estimate. Each functional relaxes from the last one's structure, and stops once it's predicted to gain under 8 meV more (16 in r²SCAN, after its first step), so distances may be a few hundredths of an Å off its own minimum, or still the last one's. One k-point can split bonds that should be equal, by as much as 6% for a soft centre in a narrow gap, and so a splitting of that size doesn't show a real distortion. A guest's move off its site may be false too. Orbitals are Kohn–Sham ones at the supercell's one k-point, which misses the band edges, and count from that functional's own valence-band top with no correction for the cell's charge, so they aren't transition levels. The nearest atoms needn't all be bonded.", "host_band_edges_on_r²SCAN's_structure_with_the_mean_potentials_aligned": {"r²SCAN": {"valence_band_top_eV": 0.0, "conduction_band_bottom_eV": 4.39}, "HSE06": {"valence_band_top_eV": -0.73, "conduction_band_bottom_eV": 4.77}}, "host_static_permittivity_in_r²SCAN_principal_values": [21.9, 27.6, 28.1], "r²SCAN": {"moments_and_shares": "within VASP's atomic spheres", "by_charge": {"+4": {"nearest_atoms_Å": {"O": [1.82, 1.84, 1.87, 1.87, 1.91, 1.94]}, "largest_move_of_a_host_atom_Å": 0.78, "the_cell's_moment_μB": 1, "moment_on_the_guest_μB": 0.66, "highest_filled_orbital": {"eV": -0.05, "percent_on_the_guest": 15}, "lowest_empty_orbital": {"eV": 0.49, "percent_on_the_guest": 61}}, "+3": {"nearest_atoms_Å": {"O": [1.85, 1.89, 1.89, 1.92, 1.93, 1.94]}, "largest_move_of_a_host_atom_Å": 0.77, "the_cell's_moment_μB": 0, "highest_filled_orbital": {"eV": 0.27, "percent_on_the_guest": 58}, "lowest_empty_orbital": {"eV": 2.65, "percent_on_the_guest": 68}}, "+2": {"is_settled": false, "nearest_atoms_Å": {"O": [1.86, 1.87, 1.91, 1.92, 2.05]}, "largest_move_of_a_host_atom_Å": 0.29, "the_cell's_moment_μB": 1, "moment_on_the_guest_μB": 0.89, "highest_filled_orbital": {"eV": 0.9, "percent_on_the_guest": 77}, "lowest_empty_orbital": {"eV": 2.71, "percent_on_the_guest": 66}}, "+1": {"nearest_atoms_Å": {"O": [1.92, 1.97, 2.04, 2.07, 2.08]}, "largest_move_of_a_host_atom_Å": 0.23, "the_cell's_moment_μB": 2, "moment_on_the_guest_μB": 1.81, "highest_filled_orbital": {"eV": 1.8, "percent_on_the_guest": 84}, "lowest_empty_orbital": {"eV": 3.82, "percent_on_the_guest": 54}}, "0": {"nearest_atoms_Å": {"O": [1.92, 1.97, 2.07, 2.09, 2.1]}, "largest_move_of_a_host_atom_Å": 0.27, "the_cell's_moment_μB": 1, "moment_on_the_guest_μB": 1.3, "highest_filled_orbital": {"eV": 2.54, "percent_on_the_guest": 55}, "lowest_empty_orbital": {"eV": 4.34, "percent_on_the_guest": 9}}, "-1": {"nearest_atoms_Å": {"O": [1.85, 1.96, 2.01, 2.1]}, "largest_move_of_a_host_atom_Å": 0.38, "the_cell's_moment_μB": 0, "highest_filled_orbital": {"eV": 2.67, "percent_on_the_guest": 74}, "lowest_empty_orbital": {"eV": 4.39, "percent_on_the_guest": 3}}, "-3": {"nearest_atoms_Å": {"O": [1.98, 1.98, 2.0], "Zr": [2.34, 2.46]}, "largest_move_of_a_host_atom_Å": 0.78, "the_cell's_moment_μB": 0, "highest_filled_orbital": {"eV": 3.18, "percent_on_the_guest": 46}, "lowest_empty_orbital": {"eV": 4.46, "percent_on_the_guest": 1}}}}, "HSE06": {"moments_and_shares": "Hirshfeld's and Voronoi's, in our DFT code", "by_charge": {"+4": {"nearest_atoms_Å": {"O": [1.81, 1.82, 1.83, 1.86, 1.89, 1.91]}, "largest_move_of_a_host_atom_Å": 0.84, "the_cell's_moment_μB": 1, "moment_on_the_guest_μB": 0.94, "highest_filled_orbital": {"eV": -0.1, "percent_on_the_guest": 0}, "lowest_empty_orbital": {"eV": 2.32, "percent_on_the_guest": 72}}, "+3": {"nearest_atoms_Å": {"O": [1.85, 1.89, 1.9, 1.91, 1.91, 1.93]}, "largest_move_of_a_host_atom_Å": 0.8, "the_cell's_moment_μB": 0, "highest_filled_orbital": {"eV": -0.07, "percent_on_the_guest": 6}, "lowest_empty_orbital": {"eV": 4.39, "percent_on_the_guest": 59}}, "+2": {"nearest_atoms_Å": {"O": [1.9, 1.99, 2.01, 2.03, 2.16, 2.17]}, "largest_move_of_a_host_atom_Å": 0.4, "the_cell's_moment_μB": 3, "moment_on_the_guest_μB": 2.55, "highest_filled_orbital": {"eV": 0.43, "percent_on_the_guest": 29}, "lowest_empty_orbital": {"eV": 4.41, "percent_on_the_guest": 72}}, "+1": {"nearest_atoms_Å": {"O": [1.94, 1.99, 2.08, 2.09, 2.09]}, "largest_move_of_a_host_atom_Å": 0.22, "the_cell's_moment_μB": 2, "moment_on_the_guest_μB": 1.83, "highest_filled_orbital": {"eV": 1.63, "percent_on_the_guest": 76}, "lowest_empty_orbital": {"eV": 5.42, "percent_on_the_guest": 11}}, "0": {"nearest_atoms_Å": {"O": [1.93, 2.0, 2.07, 2.08, 2.1]}, "largest_move_of_a_host_atom_Å": 0.28, "the_cell's_moment_μB": 1, "moment_on_the_guest_μB": 1.48, "highest_filled_orbital": {"eV": 3.15, "percent_on_the_guest": 37}, "lowest_empty_orbital": {"eV": 5.41, "percent_on_the_guest": 8}}, "-2": {"nearest_atoms_Å": {"O": [1.98, 2.0, 2.05, 2.25], "Zr": [2.44]}, "largest_move_of_a_host_atom_Å": 0.66, "the_cell's_moment_μB": 1, "moment_on_the_guest_μB": 1.36, "highest_filled_orbital": {"eV": 3.71, "percent_on_the_guest": 24}, "lowest_empty_orbital": {"eV": 5.55, "percent_on_the_guest": 2}}, "-3": {"nearest_atoms_Å": {"O": [1.97, 1.98, 1.99], "Zr": [2.36, 2.46]}, "largest_move_of_a_host_atom_Å": 0.74, "the_cell's_moment_μB": 0, "moment_on_the_guest_μB": 0.8, "highest_filled_orbital": {"eV": 3.91, "percent_on_the_guest": 34}, "lowest_empty_orbital": {"eV": 5.59, "percent_on_the_guest": 1}}}}, "DD-RSH-CAM": {"moments_and_shares": "Hirshfeld's and Voronoi's, in our DFT code", "by_charge": {"+4": {"nearest_atoms_Å": {"O": [1.82, 1.82, 1.85, 1.85, 1.89, 1.89]}, "largest_move_of_a_host_atom_Å": 0.82, "the_cell's_moment_μB": 1, "moment_on_the_guest_μB": 1.47, "highest_filled_orbital": {"eV": -0.09, "percent_on_the_guest": 0}, "lowest_empty_orbital": {"eV": 3.56, "percent_on_the_guest": 38}}, "+3": {"nearest_atoms_Å": {"O": [1.89, 1.91, 1.91, 1.97, 1.98, 2.0]}, "largest_move_of_a_host_atom_Å": 0.71, "the_cell's_moment_μB": 4, "moment_on_the_guest_μB": 3.27, "highest_filled_orbital": {"eV": -0.09, "percent_on_the_guest": 0}, "lowest_empty_orbital": {"eV": 4.92, "percent_on_the_guest": 67}}, "+2": {"nearest_atoms_Å": {"O": [1.92, 2.01, 2.02, 2.03, 2.11, 2.12]}, "largest_move_of_a_host_atom_Å": 0.45, "the_cell's_moment_μB": 3, "moment_on_the_guest_μB": 2.69, "highest_filled_orbital": {"eV": 0.06, "percent_on_the_guest": 13}, "lowest_empty_orbital": {"eV": 6.48, "percent_on_the_guest": 13}}, "+1": {"nearest_atoms_Å": {"O": [1.99, 2.03, 2.09, 2.09, 2.15, 2.25]}, "largest_move_of_a_host_atom_Å": 0.3, "the_cell's_moment_μB": 2, "moment_on_the_guest_μB": 1.97, "highest_filled_orbital": {"eV": 1.71, "percent_on_the_guest": 72}, "lowest_empty_orbital": {"eV": 6.51, "percent_on_the_guest": 1}}, "0": {"nearest_atoms_Å": {"O": [1.96, 2.03, 2.07, 2.08, 2.09]}, "largest_move_of_a_host_atom_Å": 0.29, "the_cell's_moment_μB": 1, "moment_on_the_guest_μB": 1.8, "highest_filled_orbital": {"eV": 3.88, "percent_on_the_guest": 23}, "lowest_empty_orbital": {"eV": 6.3, "percent_on_the_guest": 8}}, "-2": {"nearest_atoms_Å": {"O": [2.0, 2.05, 2.07, 2.19], "Zr": [2.5]}, "largest_move_of_a_host_atom_Å": 0.62, "the_cell's_moment_μB": 1, "moment_on_the_guest_μB": 1.84, "highest_filled_orbital": {"eV": 4.56, "percent_on_the_guest": 19}, "lowest_empty_orbital": {"eV": 6.5, "percent_on_the_guest": 2}}, "-3": {"nearest_atoms_Å": {"O": [2.0, 2.01, 2.04, 2.49], "Zr": [2.46]}, "largest_move_of_a_host_atom_Å": 0.68, "the_cell's_moment_μB": 0, "moment_on_the_guest_μB": 1.71, "highest_filled_orbital": {"eV": 4.7, "percent_on_the_guest": 16}, "lowest_empty_orbital": {"eV": 6.52, "percent_on_the_guest": 1}}}}}, "structure": {"host": {"relaxed_in": "r²SCAN", "relaxed_by": "our DFT code", "cell": {"a": 5.286, "b": 5.072, "c": 5.097}, "sites": [["Zr", "4a", 0.0306, 0.2335, 0], ["O", "4a", 0.1342, 0.4323, 0.3583], ["O", "4a", 0.2294, 0.9637, 0.7512]], "starting_structure": "a calculated one from the Materials Project"}, "defect_in_r²SCAN": {"supercell_vectors_Å": [[10.572, 0.0, 0.0], [5.286, -10.144, 0.0], [5.286, 0.0, -10.195]], "the_16_nearest_atoms_from_the_guest_by_charge_Å": {"+4": [["O", 1.29, 0.81, -1.0], ["O", 0.02, 1.28, 1.32], ["O", -1.11, -1.12, 1.0], ["O", -0.47, -1.16, -1.39], ["O", 1.3, -1.14, 0.81], ["O", -1.21, 1.27, -0.82], ["Zr", -2.59, -0.28, -0.26], ["Zr", 0.51, 2.67, -0.3], ["Zr", 0.78, -0.13, 2.66], ["Zr", 0.5, -2.8, -0.27], ["Zr", 0.85, -0.3, -2.9], ["O", 2.09, -1.63, -1.51], ["O", 2.56, 0.79, 1.66], ["Zr", 3.14, -0.25, -0.19], ["O", -2.86, 0.83, 1.53], ["O", -0.09, 1.39, -3.54]], "+3": [["O", 1.31, 0.84, -1.0], ["O", -0.48, -1.18, -1.4], ["O", -1.1, -1.15, 1.03], ["O", 0.0, 1.34, 1.38], ["O", 1.32, -1.14, 0.82], ["O", -1.22, 1.27, -0.82], ["Zr", -2.54, -0.28, -0.23], ["Zr", 0.52, 2.65, -0.27], ["Zr", 0.77, -0.11, 2.62], ["Zr", 0.49, -2.77, -0.25], ["Zr", 0.85, -0.28, -2.86], ["O", 2.1, -1.62, -1.49], ["Zr", 3.12, -0.23, -0.17], ["O", 2.58, 0.78, 1.68], ["O", -2.86, 0.83, 1.54], ["O", -0.08, 1.41, -3.52]], "+2, not settled": [["O", 0.83, -1.27, 1.07], ["O", -1.37, 0.8, -1.0], ["O", 0.48, -1.22, -1.38], ["O", -0.02, 1.27, 1.45], ["O", 1.27, 1.36, -0.86], ["Zr", 2.44, -0.32, -0.2], ["Zr", -0.52, 2.59, -0.25], ["Zr", -0.88, -0.34, 2.5], ["O", -1.82, -1.67, 1.09], ["Zr", -0.52, -2.78, -0.19], ["Zr", -0.86, -0.33, -2.84], ["O", -2.08, -1.65, -1.46], ["O", -2.61, 0.67, 1.65], ["Zr", -3.18, -0.31, -0.18], ["O", 2.76, 0.7, 1.62], ["O", 0.07, 1.37, -3.49]], "+1": [["O", -1.4, 0.79, -1.06], ["O", 0.9, -1.38, 1.09], ["O", 1.32, 1.31, -0.86], ["O", 0.08, 1.32, 1.6], ["O", 0.6, -1.36, -1.46], ["Zr", 2.42, -0.39, -0.18], ["Zr", -0.47, 2.5, -0.22], ["Zr", -0.79, -0.37, 2.48], ["O", -1.75, -1.7, 1.09], ["Zr", -0.43, -2.81, -0.19], ["Zr", -0.79, -0.38, -2.82], ["O", -2.01, -1.7, -1.46], ["O", -2.53, 0.65, 1.63], ["Zr", -3.11, -0.35, -0.19], ["O", 2.81, 0.64, 1.63], ["O", 0.13, 1.31, -3.48]], "0": [["O", 1.38, 0.79, -1.08], ["O", -0.86, -1.4, 1.1], ["O", -0.11, 1.3, 1.6], ["O", -0.65, -1.34, -1.46], ["O", -1.36, 1.33, -0.88], ["Zr", -2.4, -0.4, -0.17], ["Zr", 0.45, 2.48, -0.19], ["Zr", 0.81, -0.44, 2.39], ["Zr", 0.44, -2.73, -0.15], ["Zr", 0.77, -0.39, -2.81], ["O", 1.91, -1.92, 1.18], ["O", 1.98, -1.73, -1.46], ["Zr", 3.0, -0.39, -0.15], ["O", 2.55, 0.6, 1.67], ["O", -2.8, 0.61, 1.66], ["O", -0.15, 1.3, -3.47]], "-1": [["O", 1.3, 0.93, -0.93], ["O", -0.92, -1.17, 1.28], ["O", -0.8, -1.32, -1.28], ["O", -1.45, 1.39, -0.61], ["Zr", 0.31, 2.46, 0.2], ["Zr", -2.5, -0.28, 0.07], ["Zr", 0.33, -2.62, 0.07], ["Zr", 0.65, -0.23, 2.56], ["Zr", 0.64, -0.29, -2.57], ["O", -0.22, 1.62, 2.16], ["O", 1.88, -1.66, -1.26], ["Zr", 2.81, -0.28, 0.09], ["O", 1.79, -1.8, 1.41], ["O", 2.43, 0.75, 1.92], ["O", -0.29, 1.4, -3.24], ["O", -2.9, 0.73, 1.9]], "-3": [["O", -1.5, 1.24, -0.38], ["O", -0.84, -1.49, -1.01], ["O", 1.52, 0.92, -0.92], ["Zr", 0.3, 2.28, 0.43], ["Zr", 0.64, -0.45, -2.33], ["Zr", -2.4, -0.5, 0.41], ["O", -1.11, -1.67, 1.69], ["Zr", 2.67, -0.44, 0.37], ["Zr", 0.25, -2.74, 0.35], ["Zr", 0.52, -0.45, 2.72], ["O", -0.26, 1.44, 2.41], ["O", 1.84, -1.88, -1.01], ["O", 1.73, -2.02, 1.67], ["O", -0.34, 1.22, -3.0], ["O", 2.37, 0.52, 2.24], ["O", -2.9, 0.51, 2.22]]}}}, "notes": {"on all the methods": ["Charges from +4 to −3 were calculated, in a supercell of 96 atoms whose images lie 10.6 Å apart. There, at one mean-value k-point, away from Γ, VASP relaxed 169 defect structures with PBEsol, and then, with r²SCAN, the best at each charge that the defect held. A relaxation stops, often at its first step in the second functional, once it is predicted to gain under 4 meV more in the first or 8 meV in the second (16 after its first step), and that gain is counted. One that runs out of steps may have up to 50 meV left. The size correction (after Kumagai and Oba) uses a static permittivity of 22 to 28 by axis. Of the structures in PBEsol, 80 began from random places, at charges of +4, +3, +2, +1, 0, −1, −2 and −3, and twelve of these came to no usable end. Where PBEsol left other forms near the best there, the lowest few were relaxed in r²SCAN too. Last, 13 in PBEsol began from the best structure of a nearby charge. That stage, with its finds carried to nearby charges, lowered the first supercell's own state by 0.51 eV at −3.", "Only its likeliest places and some random ones were calculated, so a lower one may have been missed.", "A guest that takes a host atom's site, and leaves that atom between the others, can count as this defect too, but the search often misses such forms. The values aren't compared with those of the two as separate defects, which may cost less.", "Only the nearest neighbours are listed, so longer bonds may be left out.", "Every value leaves out spin–orbit coupling, which in r²SCAN hardly changes the host's gap.", "The host was relaxed with its symmetry kept. On a coarser k-mesh that both codes took, VASP's gap with the supercell's PAW files differs from our DFT code's in HSE06 by +0.004 eV (+0.1%), and in DD-RSH-CAM by +0.013 eV (+0.2%).", "DD-RSH-CAM's share of exact exchange comes from the electronic permittivity in r²SCAN, and wasn't made self-consistent. Fitted to the screening in the random-phase approximation on r²SCAN's bands, its inverse range is 1.49 Å⁻¹.", "The search can still miss a lower structure. In 91 settled defects of a random sample, twelve further random starting structures at each charge that they held lowered the least energy at some Fermi level by over 0.1 eV in 11, in r²SCAN's first supercell. The median of those falls was 0.4 eV (17% of the gap), and the largest 1.9 eV. Counting unstable charges too, 27 of 424 states fell by over 0.1 eV. This record's values include no such further random structures.", "To scale any error here, 0.1 eV is 1.8% of this crystal's gap in HSE06. The tests and other runs of ours that the methods' notes cite mostly used earlier builds of the programs."], "on r²SCAN": ["Aligned by the mean electrostatic potential, HSE06's valence-band top lies 0.73 eV below r²SCAN's, and its conduction-band bottom 0.38 eV above r²SCAN's, whose gap is 4.39 eV with the supercell's settings. Unless it is said below, a deep level stays put while those edges move, so its depth changes by that edge's shift.", "With r²SCAN, VASP also relaxed the states that are stable or nearly so in a larger supercell, of 192 atoms whose images lie 14.4 Å apart, and corrected them likewise. That changed their energies by +0.39 eV at +4, +0.27 eV at +3, +0.05 eV at +2, 0.00 eV at +1, 0.00 eV at 0, −0.01 eV at −1, −0.01 eV at −2 and −0.02 eV at −3. The results include those changes, while the structures and the relaxation that follows a capture are the first cell's. Any other charge takes the change of the nearest one that was repeated. Counting from the valence-band top, the first cell alone gave (+4/+3) at 0.65 eV; (+3/+2) at 2.16 eV; (+2/+1) at 2.64 eV; (+1/0) at 3.81 eV; (0/−1) at 4.67 eV; (−1/−3) at 4.89 eV. A still larger cell might move (+4/+3) and (+3/+2) by up to as much again, either way.", "The level (−1/−3) takes more than one electron at once, but there the charge −2 lies 0.05 eV higher, so near that a negative U isn't shown.", "At a charge of +3, it has 6 O at 1.85 to 1.94 Å, and one O atom has moved 0.8 Å towards it. At a charge of +2, with one unpaired electron and 81% of the atoms' spin on one Co, it has 5 O at 1.86 to 2.05 Å. At a charge of +4, with one unpaired electron and 63% of the atoms' spin on one Co, it has 6 O at 1.82 to 1.94 Å, and one O atom has moved 0.8 Å towards it. At a charge of +1, with two unpaired electrons and 83% of the atoms' spin on one Co, it has 5 O at 1.92 to 2.08 Å. At a charge of 0, with one unpaired electron and 72% of the atoms' spin on one Co, it has 5 O at 1.92 to 2.10 Å.", "At a charge of +2 the defect can capture an electron from the conduction-band bottom, which frees 2.91 eV. The atoms then move, by 2.0 amu^½ Å in mass-weighted distance, and give 1.13 eV to phonons, so the emission peaks at 1.78 eV. Of that relaxation, 0.27 eV is the correction for the cell's size, mostly for the ions' polarisation beyond it. The motion and its forces are only those within the cell. By the forces that set off that motion, the phonons' mean energy is 68 meV, and so the Huang–Rhys factor is 17. That makes the band 0.65 eV wide at half its height in the cold, and 0.70 eV at 300 K. The two states' parabolas cross 0.70 eV up, which is the classical barrier to capture without light. Any error in HSE06's gap passes into these energies. Stiff modes rule the phonons' mean energy, so the Huang–Rhys factor is a lower bound. This isn't the light of a transition within Co's own d or f shells, which wasn't calculated. The electron is taken from its band's edge, though by this method it first traps itself in this crystal, by perhaps 0.28 eV, which would lower the zero-phonon line by as much. In our tests of an earlier version of this method in GaN, emission peaks were 0.15 to 0.9 eV too low, or 4 to 26% of its gap.", "At a charge of +3 at least one starting structure didn't settle, or moved atoms too far out for this cell, and is left out. Where Co has a partly filled d or f shell, its levels are less sure, since r²SCAN misplaces such a shell. The spin isn't settled, since in the first supercell, with three unpaired electrons the charge of +2 lies only about 0.12 eV higher than with one. The search stops at a charge of +4, though the defect may have more electrons to lose. So a level may be missing, and the formation energy too high where the Fermi level is low. Runs beyond it were made, but some didn't settle or moved atoms too far out for this cell.", "With the Fermi level less than 1.58 eV above the valence-band top its energy is below zero, so it would form until it had pushed the Fermi level back.", "The level (+4/+3) lies inside r²SCAN's own valence band, and would leave the gap if it moved with that edge to HSE06's. By this method, the last hole at a charge of +4 is bound hardly more deeply, if at all, than one that traps itself in the perfect crystal, which gains 0.52 eV with its self-interaction avoided. So it may belong or pass to the host, and that charge may not be stable. Its structure at a charge of −1 and −3 isn't described here, and may differ by bonds that are broken or made. HSE06 often makes so wide a gap too narrow, by a few tenths of an eV or, in the widest, by over 2 eV, so levels may lie further from one edge or both than is given, and one just inside the true gap may be missed. The edges' error also passes into the formation energies of charged states, and of those with a shallow or localised carrier.", "The chemical potentials rest on energies at 0 K in r²SCAN, by our DFT code, of the elements, the host and any competing phases, each relaxed within its symmetry and searched for lower magnetic states in small cells. Those phases were picked from lists of known and predicted crystals by earlier calculations and learned potentials' estimates, so one may have been missed. Unmeasured cells that seem to be only the host with a little of the guest weren't counted."], "on HSE06": ["Our DFT code then relaxed the perfect cell and 15 of the defect's structures in HSE06, on the same lattice. The perfect cell's atoms moved by up to 0.02 Å, which gained 0.05 eV, and the defect's structures were given the same moves beforehand. The valence-band top and the gap of 5.53 eV are HSE06's by our DFT code for the crystal's own cell, whose atoms were relaxed likewise, but on a k-mesh and with its symmetry kept. That widened the gap by 0.03 eV.", "At each structure's end our DFT code searched for a lower electronic state, with the net spin free. The atoms were held in that search, so it can miss a state that is lower only once they have moved. At a charge of +3 the state that counts is that search's, with no net spin, and lies 0.87 eV below the state with four unpaired electrons from which the search began, which is part of its gain on relaxing. At a charge of −3 the state that counts is that search's, with opposed moments and no net spin, and lies 0.04 eV below the state with no net spin from which the search began, which is part of its gain on relaxing.", "At a charge of +4 the defect was also relaxed from the structure and spin that it has in DD-RSH-CAM, which gave the state that counts, whose gain on relaxing is from there. At a charge of +3 the defect was also relaxed from the structure and spin that it has in DD-RSH-CAM, which gave the state that counts, whose gain on relaxing is from there. At a charge of +2 the defect was also relaxed from the structure and spin that it has in DD-RSH-CAM, which gave no clearly lower state that it holds tightly. At a charge of +1 the defect was also relaxed from the structure and spin that it has in DD-RSH-CAM, which gave no clearly lower state that it holds tightly. At a charge of −1 the defect was also relaxed from the structure and spin that it has in DD-RSH-CAM, which gave the state that counts, whose gain on relaxing is from there.", "With r²SCAN, VASP also relaxed the states that are stable or nearly so in a larger supercell, of 192 atoms whose images lie 14.4 Å apart, and corrected them likewise. That changed their energies by +0.39 eV at +4, +0.27 eV at +3, +0.05 eV at +2, 0.00 eV at +1, 0.00 eV at 0, −0.01 eV at −1, −0.01 eV at −2 and −0.02 eV at −3. HSE06 wasn't run in that cell, and its energies at those charges are given the same changes. A still larger cell might move a level by up to as much again, either way. Any other charge takes the change of the nearest one that was repeated.", "It takes more than one electron at once (negative U), and there the charge −1 lies 0.17 eV higher. (−2/−3) lies 5.26 eV above the valence-band top and 0.27 eV below the conduction-band bottom.", "Counting from the valence-band top, the study from r²SCAN's energies, in HSE06's gap of 5.50 eV on r²SCAN's structure, has (+4/+3) at 0.53 eV; (+3/+2) at 1.94 eV; (+2/+1) at 2.59 eV; (+1/0) at 3.81 eV; (0/−1) at 4.67 eV; (−1/−3) at 4.89 eV.", "At a charge of +3, it has 6 O at 1.85 to 1.93 Å, and one O atom has moved 0.8 Å towards it. At a charge of +2, with three unpaired electrons and 84% of the atoms' spin on one Co, it has 6 O at 1.90 to 2.17 Å. At a charge of +1, with two unpaired electrons and 85% of the atoms' spin on one Co, it has 5 O at 1.94 to 2.09 Å. At a charge of 0, with one unpaired electron and 68% of the atoms' spin on one Co, it has 5 O at 1.93 to 2.10 Å.", "The defect's own relaxation in HSE06 gained 0.09 eV at +4, 0.96 eV at +3, 0.13 eV at +2, 0.05 eV at +1, 0.02 eV at 0, 0.11 eV at −1, 0.05 eV at −2 and 0.06 eV at −3.", "Of that relaxation, 0.35 eV is the correction for the cell's size, mostly for the ions' polarisation beyond it. The motion and its forces are only those within the cell. By the forces that set off that motion, the phonons' mean energy is 62 meV, and so the Huang–Rhys factor is 17. That makes the band 0.61 eV wide at half its height in the cold, and 0.67 eV at 300 K. The two states' parabolas cross 0.76 eV up, which is the classical barrier to capture without light. Any error in HSE06's gap passes into these energies. Stiff modes rule the phonons' mean energy, so the Huang–Rhys factor is a lower bound. This isn't the light of a transition within Co's own d or f shells, which wasn't calculated. This hybrid's light, as it's calculated here, wasn't checked against measurement.", "At a charge of +3 at least one starting structure didn't settle, or moved atoms too far out for this cell, and is left out. Where Co has a partly filled d or f shell, its levels are less sure, since its starting structures and spins come from semilocal functionals, and a hybrid too can misplace such a shell. That near the valence-band top, and at so high a charge, (+4/+3) may not lie in the gap at all, given the error of the correction for the cell's size. That near the conduction-band bottom, and at so high a charge, (−2/−3) may not lie in the gap at all, given the error of the correction for the cell's size. The search stops at a charge of +4, though the defect may have more electrons to lose. So a level may be missing where the Fermi level is low. Runs beyond it were made, but some didn't settle or moved atoms too far out for this cell.", "In the study in r²SCAN, the last hole at a charge of +4 is bound hardly more deeply, if at all, than one that traps itself in the perfect crystal, which gains 0.52 eV with its self-interaction avoided. So it may belong or pass to the host, and that charge may not be stable. HSE06 often makes so wide a gap too narrow, by a few tenths of an eV or, in the widest, by over 2 eV, so levels may lie further from one edge or both than is given, and one just inside the true gap may be missed."], "on DD-RSH-CAM": ["Our DFT code then relaxed the perfect cell and 15 of the defect's structures in DD-RSH-CAM, on the same lattice. The perfect cell's atoms moved by up to 0.06 Å, which gained 0.20 eV, and the defect's structures were given the same moves beforehand. The valence-band top and the gap of 6.48 eV are DD-RSH-CAM's by our DFT code for the crystal's own cell, whose atoms were relaxed likewise, but on a k-mesh and with its symmetry kept. That widened the gap by 0.08 eV. DD-RSH-CAM's share of exact exchange falls from 100% at short range to 20% at long range, which is the inverse of the crystal's electronic permittivity, and is half way between at 0.3 Å. Where a band edge is made of d levels whose shell isn't full, DD-RSH-CAM's gap can be far too wide: by 1 to 3 eV in the monoxides from MnO to NiO (Liu et al., 2020, J. Phys.: Condens. Matter 32, 015502). In our tests it is 0.7 eV too wide in TiO₂, whose shell is empty, and in LiCoO₂, whose cobalt has no moment, it is 6.5 eV where HSE06 gives 4.2.", "At each structure's end our DFT code searched for a lower electronic state, with the net spin free. The atoms were held in that search, so it can miss a state that is lower only once they have moved. At a charge of +3 the state that counts is that search's, with four unpaired electrons, and lies 0.40 eV below the state with no net spin from which the search began, which is part of its gain on relaxing. At a charge of +2 the state that counts is that search's, with three unpaired electrons, and lies 0.96 eV below the state with one unpaired electron from which the search began, which is part of its gain on relaxing. At a charge of −1 the state that counts is that search's, with opposed moments and no net spin, and lies 1.00 eV below the state with no net spin from which the search began, which is part of its gain on relaxing. At a charge of −3 the state that counts is that search's, with opposed moments and no net spin, and lies 1.30 eV below the state with no net spin from which the search began, which is part of its gain on relaxing.", "At a charge of +4 the defect was also relaxed from the structure and spin that it has in HSE06, which gave no clearly lower state that it holds tightly. At a charge of +3 the defect was also relaxed from the structure and spin that it has in HSE06, which gave no clearly lower state that it holds tightly. At a charge of +2 the defect was also relaxed from the structure and spin that it has in HSE06, which gave no clearly lower state that it holds tightly. At a charge of +1 the defect was also relaxed from the structure and spin that it has in HSE06, which gave no clearly lower state that it holds tightly. At a charge of −1 the defect was also relaxed from the structure and spin that it has in HSE06, which gave no clearly lower state that it holds tightly.", "With r²SCAN, VASP also relaxed the states that are stable or nearly so in a larger supercell, of 192 atoms whose images lie 14.4 Å apart, and corrected them likewise. That changed their energies by +0.39 eV at +4, +0.27 eV at +3, +0.05 eV at +2, 0.00 eV at +1, 0.00 eV at 0, −0.01 eV at −1, −0.01 eV at −2 and −0.02 eV at −3. DD-RSH-CAM wasn't run in that cell, and its energies at those charges are given the same changes. A still larger cell might move a level by up to as much again, either way. Any other charge takes the change of the nearest one that was repeated.", "As the Fermi level rises through the gap, the defect's charge goes from +4 to +3, then +2, then +1, then 0, then −2, then −3. (+4/+3) lies 0.24 eV above the valence-band top and 6.23 eV below the conduction-band bottom. (+3/+2) lies 1.66 eV above the valence-band top and 4.82 eV below the conduction-band bottom. (+2/+1) lies 4.47 eV above the valence-band top and 2.00 eV below the conduction-band bottom. (+1/0) lies 5.35 eV above the valence-band top and 1.13 eV below the conduction-band bottom. (0/−2) lies 5.71 eV above the valence-band top and 0.77 eV below the conduction-band bottom. It takes more than one electron at once (negative U), and there the charge −1 lies 0.36 eV higher. (−2/−3) lies 6.21 eV above the valence-band top and 0.27 eV below the conduction-band bottom.", "Counting from the valence-band top, the study from r²SCAN's energies, in HSE06's gap of 5.5 eV, has (+4/+3) at 0.53 eV; (+3/+2) at 1.94 eV; (+2/+1) at 2.59 eV; (+1/0) at 3.81 eV; (0/−1) at 4.67 eV; (−1/−3) at 4.89 eV. That puts (+4/+3) 4.96 eV, (+3/+2) 3.56 eV, (+2/+1) 2.91 eV, (+1/0) 1.69 eV, (0/−1) 0.83 eV and (−1/−3) 0.61 eV below HSE06's conduction-band bottom.", "At a charge of +3, with four unpaired electrons and 81% of the atoms' spin on one Co, it has 6 O at 1.89 to 2.00 Å, and one O atom has moved 0.7 Å towards it. At a charge of +4, with one unpaired electron and 73% of the atoms' spin on one Co, it has 6 O at 1.82 to 1.89 Å, and one O atom has moved 0.8 Å towards it. At a charge of +2, with three unpaired electrons and 89% of the atoms' spin on one Co, it has 6 O at 1.92 to 2.12 Å. At a charge of +1, with two unpaired electrons and 87% of the atoms' spin on one Co, it has 6 O at 1.99 to 2.25 Å. At a charge of 0, with one unpaired electron and 66% of the atoms' spin on one Co, it has 5 O at 1.96 to 2.09 Å.", "The defect's own relaxation in DD-RSH-CAM gained 0.32 eV at +4, 0.66 eV at +3, 1.27 eV at +2, 0.17 eV at +1, 0.09 eV at 0, 1.34 eV at −1, 0.24 eV at −2 and 1.47 eV at −3.", "At a charge of +1 the defect can capture a hole from the valence-band top, which frees 4.47 eV. The atoms then move, by 2.3 amu^½ Å in mass-weighted distance, and give 1.12 eV to phonons, so the emission peaks at 3.35 eV. Of that relaxation, 0.35 eV is the correction for the cell's size, mostly for the ions' polarisation beyond it. The motion and its forces are only those within the cell. By the forces that set off that motion, the phonons' mean energy is 65 meV, and so the Huang–Rhys factor is 17. That makes the band 0.64 eV wide at half its height in the cold, and 0.69 eV at 300 K. The two states' parabolas cross 2.5 eV up, which is the classical barrier to capture without light. Any error in DD-RSH-CAM's gap passes into these energies. Stiff modes rule the phonons' mean energy, so the Huang–Rhys factor is a lower bound. This isn't the light of a transition within Co's own d or f shells, which wasn't calculated. This hybrid's light, as it's calculated here, wasn't checked against measurement.", "At a charge of +3 at least one starting structure didn't settle, or moved atoms too far out for this cell, and is left out. Where Co has a partly filled d or f shell, its levels are less sure, since its starting structures and spins come from semilocal functionals, and a hybrid too can misplace such a shell. That near the valence-band top, and at so high a charge, (+4/+3) may not lie in the gap at all, given the error of the correction for the cell's size. That near the conduction-band bottom, and at so high a charge, (−2/−3) may not lie in the gap at all, given the error of the correction for the cell's size. The search stops at a charge of +4, though the defect may have more electrons to lose. So a level may be missing where the Fermi level is low. Runs beyond it were made, but some didn't settle or moved atoms too far out for this cell.", "In the study in r²SCAN, the last hole at a charge of +4 is bound hardly more deeply, if at all, than one that traps itself in the perfect crystal, which gains 0.52 eV with its self-interaction avoided. So it may belong or pass to the host, and that charge may not be stable."]}, "run_times": ["HSE06 single point, with a search for lower states, in our DFT code (96 atoms): 15 s on one H200.", "HSE06 relaxation, with a search for lower states, in our DFT code (96 atoms): 14 s on one H200.", "HSE06 band edges of the host in our DFT code (12 atoms): 16 s on 16 vCPUs (AMD EPYC).", "HSE06 relaxation of the host's own cell in our DFT code (12 atoms): 37 s on 8 vCPUs (AMD EPYC).", "HSE06 band edges of the host in our DFT code (12 atoms): 73 s on 8 vCPUs (Intel Xeon).", "HSE06 relaxation, with a search for lower states, in our DFT code, 16 runs (97 atoms): 1,230 to 7,241 s each on 8 vCPUs (AMD EPYC, Intel Xeon).", "DD-RSH-CAM single point, with a search for lower states, in our DFT code (96 atoms): 26 s on one H200.", "DD-RSH-CAM relaxation, with a search for lower states, in our DFT code (96 atoms): 19 s on one H200.", "DD-RSH-CAM band edges of the host in our DFT code (12 atoms): 26 s on 16 vCPUs (AMD EPYC).", "DD-RSH-CAM relaxation of the host's own cell in our DFT code (12 atoms): 79 s on 8 vCPUs (AMD EPYC).", "DD-RSH-CAM band edges of the host in our DFT code (12 atoms): 36 s on 8 vCPUs (AMD EPYC).", "DD-RSH-CAM relaxation, with a search for lower states, in our DFT code, 16 runs (96 to 97 atoms): 1,618 to 17,823 s each on 8 vCPUs (AMD EPYC, Intel Xeon).", "HSE06 single point, with a search for lower states, in our DFT code (97 atoms): 683 s on 8 vCPUs (AMD EPYC).", "DD-RSH-CAM single point, with a search for lower states, in our DFT code (97 atoms): 1,584 s on 8 vCPUs (AMD EPYC).", "HSE06 single point of a reference in our DFT code (2 atoms): 372 s on 8 vCPUs (AMD EPYC).", "r²SCAN single point, with a search for lower states, in our DFT code, 8 runs (96 to 97 atoms): 101 to 257 s each on 8 vCPUs (AMD EPYC, Intel Xeon).", "r²SCAN single point of a reference in our DFT code (2 atoms): 17 s on 8 vCPUs (AMD EPYC).", "G₀W₀ of the host in our DFT code (12 atoms): 18 s on 16 vCPUs (AMD EPYC).", "G₀W₀ of a doped supercell in our DFT code, 2 runs (97 atoms): 171 to 172 s each on 16 vCPUs (Intel Xeon)."]}